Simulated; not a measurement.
{"formula": "Mg2V2O7", "space_group": "P2_1/c", "property": "Seebeck coefficient against doping and temperature", "of": {"carriers": "electrons"}, "method": {"name": "Boltzmann equation at a constant relaxation time, on r²SCAN's bands with spin–orbit coupling", "program": "The DFT code and BoltzTraP2 26.3.1", "known_error": "In our only tests with gaps over 1 eV in r²SCAN, on three oxides and TiCoSb, whose gaps reach 2.2 eV, it fell short of all 14 measured coefficients, typically by a third. Our checks add no k-points between the lines that a note describes, so a value can occasionally be off by several times what they show, above all where many bands cross near an edge, as in a supercell."}, "notes": ["Each mass is that of one parabolic band with as many electrons and the same conductivity or Seebeck coefficient.", "The values without an axis are for grains of all orientations side by side. In so low a symmetry the axes are the conductivity's principal ones, which are found anew at each doping and temperature.", "While one sign of carrier conducts, the coefficient depends on how the relaxation time changes with energy, and not on its length. The second set of values has scattering in proportion to the density of states, which in doped crystals missed measurements by more, nearly always falling short, and sometimes had the wrong sign.", "Doping only moves the Fermi level in the static crystal's bands, which is crude at 10²¹ per cm³. Phonon drag and polarons are left out, and whether the crystal can be so doped or so heated isn't calculated.", "The remaining notes are on the crystal's structure and ground state.", "In our tests on thirteen oxides of pentavalent V, the gap in r²SCAN was from 13% narrower than the measured one to 30% wider, and more often wider."], "caution": "Some of these results are doubtful; see the notes after them.", "structure": {"cell": {"a": 6.602, "b": 8.388, "c": 9.457, "beta": 100.71}, "sites": [["Mg", "4e", 0.1469, 0.1215, 0.4637], ["Mg", "4e", 0.3077, 0.1105, 0.1811], ["V", "4e", 0.1931, 0.02, 0.8143], ["V", "4e", 0.3595, 0.7419, 0.0308], ["O", "4e", 0.0288, 0.0781, 0.2472], ["O", "4e", 0.149, 0.6216, 0.9956], ["O", "4e", 0.1718, 0.1309, 0.9598], ["O", "4e", 0.2519, 0.1406, 0.6845], ["O", "4e", 0.3226, 0.6278, 0.652], ["O", "4e", 0.3917, 0.6297, 0.3767], ["O", "4e", 0.4295, 0.1307, 0.399]], "relaxed_in": "r²SCAN", "starting_structure": "a measured one from the Crystallography Open Database"}, "values": {"net_doping_per_cm3": [1e+18, 1e+19, 1e+20, 1e+21], "seebeck_coefficient_microvolt_per_K": {"300 K": [-817, -618, -420, -223], "600 K": [-879, -681, -482, -284], "900 K": [-907, -708, -510, -311]}, "seebeck_coefficient_with_scattering_by_density_of_states_microvolt_per_K": {"300 K": [-769, -570, -373, -184], "600 K": [-871, -673, -475, -280], "900 K": [-910, -712, -513, -316]}, "seebeck_coefficient_by_axis_microvolt_per_K": {"best conducting": {"300 K": [-809, -611, -412, -213], "600 K": [-880, -682, -483, -285], "900 K": [-904, -706, -508, -309]}, "second": {"300 K": [-821, -622, -424, -228], "600 K": [-869, -671, -472, -274], "900 K": [-902, -704, -506, -308]}, "third": {"300 K": [-828, -630, -432, -236], "600 K": [-899, -701, -503, -305], "900 K": [-920, -721, -523, -324]}}, "conductivity_over_relaxation_time_1e18_per_ohm_m_s": {"300 K": [0.00071, 0.0071, 0.071, 0.65], "600 K": [0.00042, 0.0042, 0.042, 0.41], "900 K": [0.00033, 0.0033, 0.033, 0.32]}, "conductivity_over_relaxation_time_by_axis_1e18_per_ohm_m_s": {"best conducting": {"300 K": [0.00095, 0.0095, 0.094, 0.85], "600 K": [0.00053, 0.0053, 0.053, 0.51], "900 K": [0.00041, 0.0041, 0.04, 0.39]}, "second": {"300 K": [0.00086, 0.0086, 0.085, 0.78], "600 K": [0.00052, 0.0052, 0.052, 0.49], "900 K": [0.00039, 0.0039, 0.038, 0.37]}, "third": {"300 K": [0.00033, 0.0033, 0.033, 0.3], "600 K": [0.00023, 0.0023, 0.022, 0.22], "900 K": [0.00019, 0.0019, 0.019, 0.18]}}, "fermi_level_above_the_conduction_band_bottom_eV": {"300 K": [-0.2, -0.14, -0.08, -0.02], "600 K": [-0.45, -0.33, -0.21, -0.09], "900 K": [-0.71, -0.53, -0.35, -0.17]}, "conductivity_mass_in_electron_masses": {"300 K": [40, 40, 40, 44], "600 K": [66, 66, 67, 69], "900 K": [86, 86, 87, 89]}, "seebeck_mass_in_electron_masses": {"300 K": [12, 12, 12, 12], "600 K": [9.9, 9.9, 9.9, 9.7], "900 K": [8.2, 8.2, 8.1, 8.0]}, "highest_power_factor_over_relaxation_time_1e10_W_per_m_K2_s": {"300 K": 3.2, "600 K": 3.3, "900 K": 3.1}, "doping_at_that_power_factor_per_cm3": {"300 K": 1e+21, "600 K": 1e+21, "900 K": 1e+21}, "seebeck_coefficient_at_that_power_factor_microvolt_per_K": {"300 K": -223, "600 K": -284, "900 K": -311}, "gap_of_these_bands_eV": 3.56}, "ground_state": {"method": "r²SCAN", "program": "dft", "energy_above_hull_meV_per_atom": 0, "magnetic_order": "none"}, "notes_on_the_results": {"notes": ["The electrons are so heavy that they may hop rather than move in bands, which the calculation assumes.", "The bands have a gap of 3.56 eV, against a gap of 3.56 eV without spin–orbit coupling.", "Within 0.3 eV of their bottom, the conduction bands have minima at Γ (one valley), at Γ (one valley, 0.02 eV higher), at the zone-boundary point k = (0, 0, 0.5) (one valley, 0.06 eV higher), at a point near k = (0.27, 0, −0.35) (2 valleys, 0.07 eV higher) and further off at other points. Here k is in the reciprocal axes of the conventional cell. Valleys with a barrier of under 15 meV between them count as one. Where two bands cross, the interpolation can make the crossing look like a valley.", "The sums count the calculated bands' states within 1.2 eV of the band edges, with BoltzTraP2's limit on the Fermi function's argument (fd._FD_XMAX) set to 60. For the second set, our script finds the mean squared velocity at each energy in bins of 0.005 meV, on up to eight randomly shifted k-meshes.", "BoltzTraP2 interpolated the bands from 217 k-points that symmetry leaves distinct, and misses further points near the edges by about 1 meV. The crystal's lattice planes lie up to 9.3 Å apart, so each k-point near a band edge was put on a line of 12 across the zone, at right angles to those planes. As a check, the sums were repeated with lines of half as many, and with a Fourier series that is smoother from one line to the next, each time with other random shifts. That changes the given tables of Seebeck coefficients and conductivities by 5% or less, with a coefficient's size taken as at least 86 μV/K and at most 500.", "The highest power factor is sought among the dopings of 10¹⁷ to 10²¹ per cm³ that give the coefficient the carriers' own sign, and leave the Fermi level within 0.5 eV of the gap. At 300, 600 and 900 K it is still rising at one of those limits."]}, "run_times": {"this_property": ["r²SCAN+SOC single point with band energies, 2 runs (44 atoms, 24 k-points): 57 s (bands at 26 k-points) and 78 s (bands at 47 k-points) on 16 vCPUs (AMD EPYC).", "r²SCAN+SOC single point with band energies, 2 runs (44 atoms, 24 k-points, bands at 89 k-points): 2.1 to 2.2 min each on 16 vCPUs (Intel Xeon).", "BoltzTraP2, band interpolation and Boltzmann transport, 3 runs (44 atoms, 43 bands): from 21 s to 27 s (both of those: 217 irreducible k-points) on 4 vCPUs (AMD EPYC), summing to 70 s.", "BoltzTraP2, band interpolation and search for valleys (44 atoms, 43 bands, 45 irreducible k-points): 2 s on 4 vCPUs (AMD EPYC).", "Together these used 1.8 vCPU-hours."]}}